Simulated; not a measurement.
{"formula": "C24H18Cl4Mn2N12", "space_group": "P-1", "property": "magnetocrystalline anisotropy and orbital moments", "method": {"name": "r²SCAN with spin–orbit coupling, in the projected form, by second variation", "program": "dft", "known_error": "On insulators with first-row d³ or high-spin d⁵ ions in our tests, it missed the measured anisotropy by up to 0.35 meV per magnetic atom. On eight of those in the DFT code, second variation missed by up to 0.13 meV, which was half of that crystal's measured value, and gave the wrong sign for one with a tiny anisotropy. r²SCAN has no unique form for spins that can tilt. On 60 random magnets with small cells, in the DFT code but with older PAW data and coarser k-meshes, the spin–orbit part in its multicollinear form, which we trust less, differed from the projected form's by a median of 21%, and had the other sign for 6. In the projected form, second variation came within 10% of self-consistent runs for 56 of the 58 of those that had both."}, "notes": ["These values belong to the calculated collinear order, which may well not be the real one, and another order would have others.", "The anisotropy is for 0 K, and includes the dipolar energy. We haven't tested the orbital moments against measurements.", "An element's sites are numbered as they come in the structure.", "The remaining notes are on the crystal's structure and ground state.", "Without a U, the gap in r²SCAN+rVV10 of a compound with moments on an open d shell can be several times too narrow.", "r²SCAN+rVV10 can choose the wrong magnetic order, or give one to a crystal that really has none."], "caution": "Some of these results are doubtful; see the notes after them.", "structure": {"cell": {"a": 6.875, "b": 7.359, "c": 14.989, "alpha": 100.59, "beta": 88.78, "gamma": 112.67}, "sites": [["Mn", "2i", 0.0927, 0.0059, 0.3021], ["C", "2i", 0.0137, 0.3331, 0.0863], ["C", "2i", 0.067, 0.2944, 0.1673], ["C", "2i", 0.0736, 0.95, 0.5027], ["C", "2i", 0.1377, 0.8255, 0.9716], ["C", "2i", 0.16, 0.0335, 0.8741], ["C", "2i", 0.2452, 0.2374, 0.8518], ["C", "2i", 0.2648, 0.8488, 0.5899], ["C", "2i", 0.2594, 0.7754, 0.4292], ["C", "2i", 0.2662, 0.4331, 0.7473], ["C", "2i", 0.3276, 0.7567, 0.5121], ["C", "2i", 0.3957, 0.6003, 0.8081], ["C", "2i", 0.4394, 0.5705, 0.8931], ["N", "2i", 0.019, 0.8889, 0.8126], ["N", "2i", 0.135, 0.9438, 0.5853], ["N", "2i", 0.1338, 0.8742, 0.4242], ["N", "2i", 0.1876, 0.2516, 0.7692], ["N", "2i", 0.2249, 0.0089, 0.9522], ["N", "2i", 0.3657, 0.3887, 0.9147], ["H", "2i", 0.0875, 0.482, 0.0709], ["H", "2i", 0.1802, 0.41, 0.2177], ["H", "2i", 0.1927, 0.8083, 0.036], ["H", "2i", 0.2225, 0.4425, 0.6797], ["H", "2i", 0.3071, 0.7138, 0.3652], ["H", "2i", 0.3201, 0.8497, 0.6574], ["H", "2i", 0.4292, 0.6769, 0.5163], ["H", "2i", 0.4603, 0.748, 0.7908], ["H", "2i", 0.464, 0.3064, 0.0541], ["Cl", "2i", 0.3235, 0.8706, 0.2145], ["Cl", "2i", 0.3167, 0.3406, 0.3716]], "relaxed_in": "r²SCAN+rVV10", "starting_structure": "a measured one from the Crystallography Open Database"}, "values": {"anisotropy_constant_MJ_per_m3": 0.034, "anisotropy_energy_meV_per_magnetic_atom": 0.073, "easy_axis": "[−0.35 1 −0.95]", "hard_axis": "[−0.51 1 0.43]", "direction_is_clear_of_the_known_error": false, "orbital_moments_μB": {"spins along [−0.35 1 −0.95]": {"Mn": 0.003}, "spins along [1 0.68 0.07]": {"Mn": 0.002}}}, "ground_state": {"method": "r²SCAN+rVV10", "program": "dft", "energy_above_hull_meV_per_atom": 230, "magnetic_order": "antiferromagnetic"}, "notes_on_the_results": {"notes": ["In the calculated order, spins are opposed in all of the Mn–Mn pairs at 6.05 Å and in all at 6.87 Å. The real crystal's pattern can be another.", "Spin–orbit coupling is added to the collinear state by second variation. In r²SCAN the spin moments within atomic spheres are Mn ±4.19, Cl1 ±0.04, Cl2 ±0.04 μB. Without spin–orbit coupling, and on a rough k-mesh, the gap is about 1.1 eV.", "The easiest direction comes out as [−0.35 1 −0.95]. Spins along [1 0.68 0.07] cost 0.073 meV per magnetic atom more, and along [−0.51 1 0.43], the hardest, 0.113. The barrier between the first two is K = 0.0340 MJ/m³. In our tests on insulators semilocal functionals have missed by as much as this K, so which direction is easiest is in some doubt.", "In meV per magnetic atom, the energy along [1 0.68 0.07] less that along [−0.35 1 −0.95] is made of +0.066 from spin–orbit coupling in second variation and +0.007 from the dipolar fields between the atoms (without a sample's shape). Half the change in each element's spin–orbit energy is Mn +0.046, C +0.000, N −0.002, H +0.000, Cl +0.022. That splits what two elements cause together equally between them, and would add up to the first part if second order were exact.", "Orbital moments are means over a site's atoms, projected on orthogonalised (Löwdin) atomic orbitals, in second variation, and positive where parallel to the atom's spin.", "The dipolar part is summed over the spin density of the run without spin–orbit coupling. It leaves out each atom's field on itself, taking an atom to be all the points that lie nearest to it. With touching spheres as the atoms, it would be +0.005 meV per magnetic atom, in place of +0.007.", "In its projected form, r²SCAN sees the spin density only along the direction that is being tested, so a tilt of the spins away from that direction has no exchange field.", "The finest k-mesh has 64 points, with a smearing of 0.05 eV. The directions are compared by their free energies at that smearing. The PAW data and the cutoff, of 561 eV, are the defaults of the DFT code."]}, "run_times": {"this_property": ["r²SCAN single point (120 atoms, 8 k-points, spin-polarised): 20 s on 16 vCPUs (Intel Xeon).", "NumPy and SciPy, dipolar sum over the spin density: 64 s on 16 vCPUs (Intel Xeon).", "r²SCAN single point with force-theorem magnetic anisotropy, continued from the converged state, 2 runs (120 atoms, 8 k-points, spin-polarised): 74 s and 4.5 min (64-point k-mesh for the non-self-consistent bands) on 16 vCPUs (Intel Xeon).", "Together these used 1.9 vCPU-hours."]}}